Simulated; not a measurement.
{"formula": "La2ScAs2", "space_group": "P4/mbm", "property": "a calculation that gave no result", "of": {"calculation": "magnetocrystalline anisotropy", "settings": {"functional": "r2SCAN", "self-consistent": false}}, "method": {"name": "magnetocrystalline anisotropy, for the crystal as relaxed in r²SCAN+rVV10", "program": "dft"}, "caution": "The crystal's structure or ground state is in some doubt; see the notes after the results.", "structure": {"cell": {"a": 7.818, "c": 4.219}, "sites": [["La", "4g", 0.1497, 0.6497, 0], ["Sc", "2b", 0, 0, 0.5], ["As", "4h", 0.3387, 0.8387, 0.5]], "relaxed_in": "r²SCAN+rVV10", "starting_structure": "a calculated one from the Alexandria database"}, "ground_state": {"method": "r²SCAN+rVV10", "program": "dft", "energy_above_hull_meV_per_atom": 81, "magnetic_order": "ferromagnetic"}, "notes_on_the_results": {"notes": ["The anisotropy is not settled, since the spins' response to spin–orbit coupling could not be solved.", "The remaining notes are on the crystal's structure and ground state.", "DFT often gives a metal weak moments that the real one lacks, so this one's may not be real."]}, "run_times": {"this_calculation": ["r²SCAN single point with force-theorem magnetic anisotropy, stopped by an error (10 atoms, 225 k-points, spin-polarised): 31 s on 16 vCPUs (AMD EPYC)."]}}